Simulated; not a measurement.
{"formula": "Mg2SbN3", "space_group": "Cmc2_1", "property": "point defect", "of": {"defect": "W on Sb's site"}, "method": {"name": "HSE06 supercell at one k-point, with the atoms held where r²SCAN left them after a search in PBEsol, and corrected for its size", "program": "VASP 6.6.1, with our DFT code for the band gap and the permittivities, and pydefect 0.10.1 for the correction", "known_error": "Twenty donors' levels were 0.13 eV from measured ones on average, but the eight deeper than 0.1 eV were 0.3 off and the worst 1.2."}, "notes": ["Charges from +1 to −1 were calculated, in a supercell of 72 atoms whose images lie 10.3 Å apart. There, at one mean-value k-point, away from Γ, VASP relaxed eleven defect structures with PBEsol, and then, with r²SCAN, the best at each charge that the defect held. A relaxation stops, often at its first step in the second functional, once it is predicted to gain under 4 meV more in the first or 8 meV in the second, and that gain is counted. One that runs out of steps may have up to 50 meV left. The size correction (after Kumagai and Oba) uses a static permittivity of 8.1 to 10.4 by axis.", "Only the nearest neighbours are listed, so longer bonds may be left out.", "Spin–orbit coupling is left out, though it is strong in the 5d shell of W, so any level or spin that involves that shell is less sure.", "The remaining notes are on the crystal's structure and ground state.", "The gap in r²SCAN is typically 20 to 30% too narrow, by our tests."], "caution": "Some of these results are doubtful; see the notes after them.", "values": {"host_band_gap_eV": 2.7, "stable_charges": [1, 0], "further_charges_may_be_stable": true, "transition_levels": [{"charges": "+1/0", "above_valence_band_eV": 2.66, "below_conduction_band_eV": 0.04, "kind": "shallow donor"}]}, "structure": {"cell": {"a": 10.257, "b": 5.897, "c": 5.357}, "sites": [["Mg", "8b", 0.1703, 0.1622, 0], ["Sb", "4a", 0, 0.3244, 0.4942], ["N", "4a", 0, 0.347, 0.8752], ["N", "8b", 0.1606, 0.1745, 0.3893]], "relaxed_in": "r²SCAN", "starting_structure": "a calculated one from the Materials Project"}, "ground_state": {"method": "r²SCAN", "program": "our DFT code", "energy_above_hull_meV_per_atom": 0, "magnetic_order": "none"}, "notes_on_the_results": {"notes": ["VASP then ran HSE06 on three of the defect's structures and on the perfect cell, with the atoms held. Those are the states that were stable in r²SCAN or might become so, with any other spin that lay lowest in PBEsol but that neither of the two could hold, and the hybrid hasn't tested any other charge. The valence-band top is the perfect cell's highest level, moved by r²SCAN's step from its k-point to the true top, and the gap of 2.7 eV is HSE06's by our DFT code. These values leave out spin–orbit coupling, which hardly changes the ground state's gap.", "As the Fermi level rises through the gap, the defect's charge goes from +1 to 0. (+1/0) is shallow: no deeper state of its electron was found, and a hydrogen-like model with a calculated band mass of 0.24 free-electron masses binds it by roughly 0.042 eV. No negative state was found to be stable in the gap (but no starting structure put a second electron into the first one's distortion).", "Counting from the valence-band top, the study from r²SCAN's energies, in the same gap, has (+1/0) at 2.51 eV. That study's energy at a charge of 0 isn't plain r²SCAN's, whose self-interaction tends to spread a carrier. The trapped electron's energy is taken from its orbital, as calculated in the same structure without that carrier.", "At a charge of +1, it has 4 N at 1.84 to 1.92 Å, where Sb had 4 N at 1.95 to 2.05 Å.", "Where W has a partly filled d or f shell, its levels are less sure, since its structures and spins come from semilocal functionals, and a hybrid too can misplace such a shell. At a charge of −1 the extra electrons spread widely from each of the search's usual starting structures that settled in PBEsol, whose conduction band lies too low. So four distorted starting structures were relaxed again at a k-point where that band lies 0.64 eV higher. The lowest structure that kept those electrons localised was relaxed in r²SCAN at the usual k-point, and kept them there too.", "A shallow level's depth isn't the hybrid's own, since the model takes its mass and permittivity from the study in r²SCAN. HSE06 often makes so wide a gap too narrow, by a few tenths of an eV or, in the widest, by over 2 eV, so levels may lie further from one edge or both than is given, and one just inside the true gap may be missed.", "The remaining notes are on the crystal's structure and ground state.", "An estimate puts this formula's other structure higher. It rests on a stored DFT result in our DFT code's r²SCAN+rVV10, shifted by a fit to the scale of our DFT code's r²SCAN. Only the shift depends on a structure that a learned potential relaxed."]}, "run_times": {"this_property": ["Our DFT code, r²SCAN single point (12 atoms, 72 k-points): 8 s on 4 vCPUs (AMD EPYC).", "Our DFT code, HSE06 single point with band energies (12 atoms, 64 k-points, bands at 2 k-points): 38 s on 16 vCPUs (AMD EPYC).", "Our DFT code, r²SCAN single point with band energies (12 atoms, 150 k-points, bands at 4 k-points): 11 s on 4 vCPUs (AMD EPYC).", "Our DFT code, r²SCAN DFPT Γ-point phonons, permittivity and Born charges with their ground state (12 atoms, 96 k-points, further k-points of its own for the field's response): 3.0 min on 4 vCPUs (Intel Xeon Platinum 8488C).", "pydefect, finite-size charge corrections, 18 runs: 2 to 3 s each on 4 vCPUs (AMD EPYC), summing to 41 s.", "Its runs, timed or not, include those on the perfect crystal, and the semilocal search for the defect's structures."]}}